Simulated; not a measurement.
{"formula": "Hf2Ni3Si4", "space_group": "Cmce", "property": "surface energy and work function", "of": {"face": "(0 0 1)", "terminations": ["Ni, with Si at 0.15 Å beneath it as cut", "Si, with Hf at 0.52 Å beneath it as cut"]}, "method": {"name": "r²SCAN on a slab", "program": "dft", "known_error": "In our r²SCAN tests, work functions were 0.2 eV too low on average and up to 0.7 (37 faces of 16 crystals), and five elements' mean surface energies within 21% of measurement; compounds' are untested."}, "notes": ["The slab has no spin, so any moment that Ni would take up at the face is left out.", "The surface stress is rough: in our test on one face of a metal, it went from 0.8 to 1.9 N/m with the mesh and the thickness.", "The cut breaks 20.0 Hf–Ni (3.01 to 3.19 Å), 20.0 Ni–Si (2.30 to 2.47 Å), 17.2 Hf–Si (2.76 to 3.03 Å) and 2.9 Hf–Hf (3.12 Å) bonds per nm², for the two new faces together.", "The slab's two sides differ, so its energy and stress are their means, and any pair of numbers is in the order of the terminations.", "The slab is bare and stoichiometric. A learned potential (PET-OMat) chose its cut and starting positions, from which r²SCAN relaxed it, with its middle held. A reconstruction may have been missed, and no other thickness was tried.", "The values leave out spin–orbit coupling."], "structure": {"cell": {"a": 5.15, "b": 13.583, "c": 6.825}, "sites": [["Hf", "8f", 0, 0.1038, 0.4017], ["Ni", "4a", 0, 0, 0], ["Ni", "8e", 0.25, 0.2709, 0.25], ["Si", "8e", 0.25, 0.4381, 0.25], ["Si", "8f", 0, 0.1815, 0.022]], "relaxed_in": "r²SCAN", "starting_structure": "a calculated one from the Materials Project", "slab": {"atoms": 36, "thickness_A": 13.7, "surface_cell": {"a": 5.15, "b": 7.26, "gamma": 110.8}}}, "values": {"mean_surface_energy_J_per_m2": 2.2, "work_function_eV": [4.35, 4.31], "mean_tensile_surface_stress_averaged_over_directions_N_per_m": 1.4, "outer_atoms_move_out_from_slab_middle_A": [{"Ni": -0.23}, {"Si": -0.14}]}, "ground_state": {"method": "r²SCAN", "program": "dft", "energy_above_hull_meV_per_atom": 0, "magnetic_order": "none"}, "notes_on_the_results": {"notes": ["Another cut of this face gives 2.2 J/m²."]}, "run_times": {"this_property": ["The learned potential PET-OMat, first guess at the structure, which DFT may not use (18 atoms): 9 s on 4 vCPUs (AMD EPYC).", "The learned potential PET-OMat, screening and relaxations of candidate slabs, 3 runs (at most 112 atoms): from 63 s (1 face) to 4.2 min (14 faces) on 16 vCPUs (AMD EPYC), summing to 6.7 min.", "r²SCAN relaxation in a fixed cell, 4 runs (cell with vacuum): from 39 s (36 atoms, 42 k-points, 5 steps) to 2.8 min (36 atoms, 49 k-points, 6 steps) on 16 vCPUs, summing to 7.8 min.", "r²SCAN single point, 8 runs: from 38 s (18 atoms, 1,210 k-points) to 2.3 min (90 atoms, 28 k-points, cell with vacuum) on 16 vCPUs (AMD EPYC), summing to 11 min.", "Together these used 6.7 vCPU-hours.", "These runs were for 4 cuts of its faces together."]}}